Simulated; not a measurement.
{"formula": "K2PbHgF8", "space_group": "P2/m", "property": "Bader charges", "method": {"name": "r²SCAN, with Bader's analysis of the density", "program": "our DFT code", "known_error": "In our tests on over 100 crystals, our DFT code's and VASP's mean charges of an element differed by 0.01 e in the median, and by about 0.3 e at most, in perchlorates, where our DFT code's match a calculation with all the electrons."}, "notes": ["A Bader charge is not an oxidation state: in a salt it's usually smaller, and in an alloy it also counts how the atoms share the space.", "Our own script averages the atoms' charges, and gives any maximum of the density on a bond between two like atoms of a non-metal or metalloid to those atoms.", "The values leave out spin–orbit coupling.", "The remaining notes are on the crystal's structure and ground state.", "The gap of a halide in r²SCAN is typically 25 to 35% too narrow, by our tests."], "values": {"mean_charges_e": {"K": 0.91, "Pb": 2.49, "Hg": 1.29, "F": -0.7}, "mean_basin_volumes_Å3": {"K": 18.9, "Pb": 13.0, "Hg": 21.9, "F": 15.9}}, "structure": {"cell": {"a": 4.442, "b": 7.923, "c": 5.946, "beta": 97.37}, "sites": [["K", "2i", 0, 0.2437, 0], ["Pb", "1g", 0.5, 0, 0.5], ["Hg", "1h", 0.5, 0.5, 0.5], ["F", "2m", 0.0841, 0, 0.298], ["F", "2n", 0.1224, 0.5, 0.2762], ["F", "4o", 0.4242, 0.2018, 0.7166]], "relaxed_in": "r²SCAN", "starting_structure": "a calculated one from the Alexandria database"}, "ground_state": {"method": "r²SCAN", "program": "our DFT code", "energy_above_hull_meV_per_atom": 23, "magnetic_order": "none"}, "notes_on_the_results": {"notes": ["The basins leave out 4% of the cell, where the density is under 0.001 electrons per bohr³."]}, "run_times": {"this_property": ["Our DFT code, r²SCAN single point with Bader charges (12 atoms, 216 k-points): 40 s on 4 vCPUs (Intel Xeon)."]}}